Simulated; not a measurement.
{"formula": "SrLaAuTeSe2", "space_group": "Cmcm", "property": "Bader charges", "method": {"name": "r²SCAN+rVV10, with Bader's analysis of the density", "program": "our DFT code", "known_error": "In our tests on over 100 crystals, our DFT code's and VASP's mean charges of an element differed by 0.01 e in the median, and by about 0.3 e at most, in perchlorates, where our DFT code's match a calculation with all the electrons."}, "notes": ["A Bader charge is not an oxidation state: in a salt it's usually smaller, and in an alloy it also counts how the atoms share the space.", "Our own script averages the atoms' charges, and gives any maximum of the density on a bond between two like atoms of a non-metal or metalloid to those atoms.", "The values leave out spin–orbit coupling.", "The remaining notes are on the crystal's structure and ground state.", "The gap in r²SCAN+rVV10 is typically 20 to 30% too narrow, by our tests."], "values": {"mean_charges_e": {"Sr": 1.52, "La": 1.8, "Au": -0.37, "Te": -0.81, "Se": -1.07}, "mean_basin_volumes_Å3": {"Sr": 20.3, "La": 21.8, "Au": 25.0, "Te": 38.5, "Se": 35.2}}, "structure": {"cell": {"a": 4.269, "b": 14.288, "c": 11.54}, "sites": [["Sr", "4c", 0, 0.2205, 0.25], ["La", "4a", 0, 0, 0], ["Au", "4c", 0, 0.5254, 0.25], ["Te", "4c", 0, 0.8995, 0.25], ["Se", "8f", 0, 0.361, 0.5709]], "relaxed_in": "r²SCAN+rVV10", "starting_structure": "a calculated one from the Open Quantum Materials Database"}, "ground_state": {"method": "r²SCAN+rVV10", "program": "our DFT code", "energy_above_hull_meV_per_atom": 104, "magnetic_order": "none"}, "run_times": {"this_property": ["Our DFT code, r²SCAN+rVV10 single point with Bader charges (12 atoms, 108 k-points): 45 s on 4 vCPUs (AMD EPYC)."]}}